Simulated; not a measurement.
{"subject": "A step of wet etching: the Si–N bond of SiF₃–NHSi(CH₃)₃, attacked in water by water, helped by H₃PO₄, with 3 further water molecules", "context": "The cluster is a free molecule that stands for one site of SiCN, with no lattice to hold it. The etchant is met in hot phosphoric acid. Clusters and etchants are crossed systematically, so this needn't be a workable etch, and one step's rate isn't a film's etch rate.", "cluster_smiles": "C[Si](C)(C)[NH:2][Si:1](F)(F)F", "etchant_smiles": "[OH2:3].OP(O)(O)=O", "numbered_atoms": "1 is the centre, 2 leaves it, and 3 or an atom like it attacks. Protons on N, O, S and halogens are free to move, so the names are of the starting forms.", "total_charge": 0, "method": {"search": "A learned potential (OrbMol-v2), with a correction for the solvent that we fitted to DFT, searched at random for the complexes, intermediates and saddles, with protons passing directly or by way of the other molecules. It kept only paths on which the named etchant breaks the named bond, though a water may bind the centre too, and which leave the cluster's other bonds whole. So an attack by another of the molecules, on another bond or on a capping group may be faster. Most of that search ran on a quicker network that we taught to copy the potential, which then refined the lowest. All structures are closed shells, so no path by way of radicals, or of the solid's own electrons and holes, was searched.", "structures_and_vibrations": "B3LYP-D4 in PySCF, in a C-PCM continuum of water with SMD's radii (but at least 2 Å for metals), then converged the lowest candidates, followed each saddle downhill to both its ends by relaxations in short steps, and gave the vibrations, by differences of its forces. Its basis is def2-SVP on H to F, and def2-TZVP on heavier atoms without the main groups' f functions, with diffuse functions on N, chalcogens and halogens. Every structure, vibration and energy here is from DFT or beyond. ", "energies": "Final energies are single points by PySCF, in the def2-TZVPD basis with density fitting, in SMD's continuum of water at 25 °C, with SMD18's radii for Br and I and at least 2 Å for each metal. Elements past Kr have def2's scalar-relativistic core potentials, and there is no other relativity, no spin–orbit coupling and no counterpoise correction. The second continuum is C-PCM, with 1.2 times the van der Waals radii (1.32 Å for H, and at least 2.4 Å for metals) and no surface tensions. The values in a vacuum are on the same structures. There most ions with two or more negative charges don't bind their last electrons, which only the basis holds in. CCSD(T) is a composite estimate of its basis limit in a vacuum, with ωB97M-V's solvation energy added: Hartree–Fock in quadruple zeta, MP2's correlation extrapolated from triple and quadruple zeta (both by PySCF), and Psi4's DLPNO-CCSD(T) less its local MP2 in triple zeta, with its normal cut-offs, but for a tight one on pairs and looser ones on triples. The bases are jun-cc-pV(n+d)Z for H, B to F and Al to Cl, cc-pwCVnZ for the d block, and aug-cc-pwCVnZ less its highest diffuse shell for the heavier p block, with core potentials from Cu on. The d block's outer cores and the heavier p block's d shells are correlated, and other cores are frozen. On 14 small reactions of ours, the local approximation was 0.014 eV (0.6% of their mean size) from canonical CCSD(T) on average, and at most 0.04 eV (3%), and bound every complex a little too weakly.", "charges_and_bond_orders": "Charges, Wiberg's bond orders (both in intrinsic atomic orbitals) and frontier levels are ωB97M-V's in SMD. Atoms are numbered by their lines in that point's own structure, and angles are in degrees.", "free_energies": "A free energy adds to each method's energy the zero-point and thermal terms of a rigid rotor and harmonic oscillator, with Grimme's free-rotor entropy for soft modes, at 1 mol/L. Each state is the lowest arrangement that was found for it, with no symmetry number or entropy of conformers, so values are for one bond. Changes of conformer and of hydrogen bonds, the moves of protons away from an intermediate's centre or within the reactants' and products' complexes, and a metal's uptake of water are all taken to be fast.", "barriers_and_rates": "The barrier is the largest rise in free energy along the path, from the separate reactants, their complex, or any intermediate that is reached before that rise's top. B3LYP-D4, with estimated thermal terms, judges which minima off the path are so reached. But where such a minimum seemed deep enough to raise the barrier, and its way in lay within about 30 kJ/mol of that top, ωB97M-V at 25 °C settles it for all methods. Every method's barrier is along the path that is lowest by ωB97M-V, which needn't be its own lowest. Rates are Eyring's, with no tunnelling or recrossing. The continuum is that of pure water at 25 °C at every temperature, which is a rough stand-in for a hot or concentrated bath, and its own entropy is counted in the energy. Bringing molecules together costs a gas's entropy here, so a barrier from the separate reactants probably grows too fast with temperature, by roughly 15 kJ/mol in 100 K, and these rates give no reliable activation energy."}, "known_errors": "These calculations missed their check against measurements, in every method. On 31 measured rates of molecules in water, ωB97M-V's barriers are 13 kJ/mol (17%) off on average, which is over a hundredfold in rate. It orders 49 of 53 clearly different pairs of molecules' rates rightly, but its differences are about as far off as the measured ones are large. Against 19 etch rates of Si, Ge and their compounds, each taken as one site's barrier, it's 27 kJ/mol (30%) off, and orders only 16 of 21 clear pairs rightly, so it doesn't predict selectivities. Its 22 activation energies are 30 kJ/mol (51%) too low on average. No molecule tested an oxidation, fluoride's attack on Si, or any bond of Si or Ge but Si–O, and nothing tested HfO₂, ZrO₂, a low-k film or any III–V compound but AlN. For Si–N bonds, ωB97M-V's barriers are 38 kJ/mol (40%) too low on average against six etch rates of silicon nitride, and they wrongly make it faster than silica in dilute HF. Water's own path also runs in such a bath, so a barrier above water's doesn't mean that this etchant slows the step. In our own tests, three new searches in place of the one, with an earlier and less thorough way of following them up, moved 102 barriers by 4 kJ/mol (6%) on average, 13 of them by over 10, and by at most 26. Converging and vibrating the structures again in a triple-zeta basis on every atom moved 21 smaller cases' barriers by 1.2 kJ/mol (1.4%) on average, and by at most 4. The forces leave out the grid's response. Adding it, on a finer grid, moved 34 structures' free energies by 0.3 kJ/mol on average (0.4% of a typical barrier), and by at most 3.", "separate_reactants": {"about": "The zero of every level is the cluster alone at 1 mol/L, and the etchant together with its waters at 1 mol/L, each in the continuum.", "cluster": {"centre": "Si6", "centre's_charge": 2.07, "centre's_neighbours": [{"atoms": "Si6–N5", "group": "NH(Si), which leaves", "length_ang": 1.658, "bond_order": 0.89, "charge": -1.21, "hydrogen_bonds_accepted": 0}, {"atoms": "Si6–F7", "group": "F", "length_ang": 1.595, "bond_order": 0.66, "charge": -0.57, "hydrogen_bonds_accepted": 0, "angle_from_the_leaving_atom": 111}, {"atoms": "Si6–F8", "group": "F", "length_ang": 1.598, "bond_order": 0.64, "charge": -0.58, "hydrogen_bonds_accepted": 0, "angle_from_the_leaving_atom": 115}, {"atoms": "Si6–F9", "group": "F", "length_ang": 1.598, "bond_order": 0.64, "charge": -0.58, "hydrogen_bonds_accepted": 0, "angle_from_the_leaving_atom": 115}], "highest_filled_eV": -10.01, "lowest_empty_eV": 0.775}, "etchant_with_its_waters": {"molecules": "H₃PO₄ + 4 H₂O", "highest_filled_eV": -11.133}}, "mechanism": "associative: the centre takes a new group, and the bond breaks afterwards", "lowest_path_found": [{"point": "the reactants' complex", "molecules": "Si₂C₃H₁₀NF₃ + H₃PO₄ + 4 H₂O", "free_energy_at_25_C_kJ_per_mol": {"ωB97M-V": 27.3, "PBE0-D3(BJ)": 23.7, "r²SCAN-D4": 21.9, "LC-ωPBE-D3(BJ)": 24.7, "ωB97M-V in C-PCM": 36.9}, "energy_without_thermal_terms_by_ωB97M-V_kJ_per_mol": -34.8, "centre": "Si6", "centre's_charge": 2.06, "centre's_neighbours": [{"atoms": "Si6–N5", "group": "NH(Si), which leaves", "length_ang": 1.654, "bond_order": 0.9, "charge": -1.2, "hydrogen_bonds_accepted": 0}, {"atoms": "Si6–F7", "group": "F", "length_ang": 1.597, "bond_order": 0.65, "charge": -0.57, "hydrogen_bonds_accepted": 0, "angle_from_the_leaving_atom": 113}, {"atoms": "Si6–F8", "group": "F", "length_ang": 1.6, "bond_order": 0.64, "charge": -0.58, "hydrogen_bonds_accepted": 0, "angle_from_the_leaving_atom": 116}, {"atoms": "Si6–F9", "group": "F", "length_ang": 1.596, "bond_order": 0.65, "charge": -0.57, "hydrogen_bonds_accepted": 0, "angle_from_the_leaving_atom": 113}]}, {"point": "saddle 1", "what": "Between the two ends of its descents, Si6–O11 forms.", "unstable_mode_per_cm": "141i", "that_mode_mostly_changes": ["Si6–O11"], "free_energy_at_25_C_kJ_per_mol": {"ωB97M-V": 33.8, "PBE0-D3(BJ)": 35.8, "r²SCAN-D4": 32.1, "LC-ωPBE-D3(BJ)": 35.5, "ωB97M-V in C-PCM": 43.0}, "energy_without_thermal_terms_by_ωB97M-V_kJ_per_mol": -29.9, "centre": "Si6", "centre's_charge": 2.0, "centre's_neighbours": [{"atoms": "Si6–N5", "group": "NH(Si), which leaves", "length_ang": 1.686, "bond_order": 0.84, "charge": -1.18, "hydrogen_bonds_accepted": 1}, {"atoms": "Si6–F7", "group": "F", "length_ang": 1.606, "bond_order": 0.63, "charge": -0.58, "hydrogen_bonds_accepted": 0, "angle_from_the_leaving_atom": 122}, {"atoms": "Si6–F8", "group": "F", "length_ang": 1.606, "bond_order": 0.63, "charge": -0.58, "hydrogen_bonds_accepted": 0, "angle_from_the_leaving_atom": 122}, {"atoms": "Si6–F9", "group": "F", "length_ang": 1.634, "bond_order": 0.58, "charge": -0.6, "hydrogen_bonds_accepted": 0, "angle_from_the_leaving_atom": 101}, {"atoms": "Si6–O11", "group": "O(P)", "length_ang": 2.288, "bond_order": 0.23, "charge": -1.01, "hydrogen_bonds_accepted": 0, "angle_from_the_leaving_atom": 83}]}, {"point": "intermediate 1", "what": "an adduct", "molecules": "Si₂C₃H₁₃PNO₄F₃ + 4 H₂O", "free_energy_at_25_C_kJ_per_mol": {"ωB97M-V": 23.1, "PBE0-D3(BJ)": 23.1, "r²SCAN-D4": 19.2, "LC-ωPBE-D3(BJ)": 20.3, "ωB97M-V in C-PCM": 34.5}, "energy_without_thermal_terms_by_ωB97M-V_kJ_per_mol": -40.9, "centre": "Si6", "centre's_charge": 1.96, "centre's_neighbours": [{"atoms": "Si6–N5", "group": "NH(Si), which leaves", "length_ang": 1.712, "bond_order": 0.79, "charge": -1.17, "hydrogen_bonds_accepted": 1}, {"atoms": "Si6–F7", "group": "F", "length_ang": 1.632, "bond_order": 0.59, "charge": -0.6, "hydrogen_bonds_accepted": 0, "angle_from_the_leaving_atom": 123}, {"atoms": "Si6–F8", "group": "F", "length_ang": 1.636, "bond_order": 0.59, "charge": -0.6, "hydrogen_bonds_accepted": 0, "angle_from_the_leaving_atom": 123}, {"atoms": "Si6–F9", "group": "F", "length_ang": 1.682, "bond_order": 0.52, "charge": -0.63, "hydrogen_bonds_accepted": 0, "angle_from_the_leaving_atom": 94}, {"atoms": "Si6–O11", "group": "O(P)", "length_ang": 1.859, "bond_order": 0.44, "charge": -0.97, "hydrogen_bonds_accepted": 0, "angle_from_the_leaving_atom": 90}]}, {"point": "saddle 2", "what": "Between the two ends of its descents, H35 moves from O16 to N5.", "unstable_mode_per_cm": "686i", "that_mode_mostly_changes": ["N5–H35", "O16–H35"], "free_energy_at_25_C_kJ_per_mol": {"ωB97M-V": 25.3, "PBE0-D3(BJ)": 20.1, "r²SCAN-D4": 13.1, "LC-ωPBE-D3(BJ)": 20.0, "ωB97M-V in C-PCM": 32.5}, "energy_without_thermal_terms_by_ωB97M-V_kJ_per_mol": -43.8, "centre": "Si6", "centre's_charge": 1.97, "centre's_neighbours": [{"atoms": "Si6–N5", "group": "NH(Si), which leaves", "length_ang": 1.765, "bond_order": 0.68, "charge": -1.09, "hydrogen_bonds_accepted": 1}, {"atoms": "Si6–F7", "group": "F", "length_ang": 1.711, "bond_order": 0.49, "charge": -0.61, "hydrogen_bonds_accepted": 1, "angle_from_the_leaving_atom": 91}, {"atoms": "Si6–F8", "group": "F", "length_ang": 1.704, "bond_order": 0.49, "charge": -0.61, "hydrogen_bonds_accepted": 1, "angle_from_the_leaving_atom": 92}, {"atoms": "Si6–F9", "group": "F", "length_ang": 1.633, "bond_order": 0.62, "charge": -0.59, "hydrogen_bonds_accepted": 0, "angle_from_the_leaving_atom": 125}, {"atoms": "Si6–O11", "group": "O(P)", "length_ang": 1.685, "bond_order": 0.63, "charge": -0.97, "hydrogen_bonds_accepted": 0, "angle_from_the_leaving_atom": 117}], "other_changing_bonds": [{"atoms": "N5–H35", "length_ang": 1.399, "bond_order": 0.34}, {"atoms": "O16–H35", "length_ang": 1.151, "bond_order": 0.49}]}, {"point": "intermediate 2", "what": "an adduct", "molecules": "Si₂C₃H₁₃PNO₄F₃ + 4 H₂O", "free_energy_at_25_C_kJ_per_mol": {"ωB97M-V": -20.1, "PBE0-D3(BJ)": -18.6, "r²SCAN-D4": -22.0, "LC-ωPBE-D3(BJ)": -25.3, "ωB97M-V in C-PCM": -10.7}, "energy_without_thermal_terms_by_ωB97M-V_kJ_per_mol": -91.0, "centre": "Si6", "centre's_charge": 2.01, "centre's_neighbours": [{"atoms": "Si6–N5", "group": "NH₂(Si), which leaves", "length_ang": 1.906, "bond_order": 0.49, "charge": -0.94, "hydrogen_bonds_accepted": 0}, {"atoms": "Si6–F7", "group": "F", "length_ang": 1.627, "bond_order": 0.6, "charge": -0.59, "hydrogen_bonds_accepted": 0, "angle_from_the_leaving_atom": 89}, {"atoms": "Si6–F8", "group": "F", "length_ang": 1.629, "bond_order": 0.6, "charge": -0.59, "hydrogen_bonds_accepted": 0, "angle_from_the_leaving_atom": 89}, {"atoms": "Si6–F9", "group": "F", "length_ang": 1.669, "bond_order": 0.56, "charge": -0.62, "hydrogen_bonds_accepted": 0, "angle_from_the_leaving_atom": 179}, {"atoms": "Si6–O15", "group": "O(P)", "length_ang": 1.668, "bond_order": 0.63, "charge": -0.98, "hydrogen_bonds_accepted": 0, "angle_from_the_leaving_atom": 87}]}, {"point": "saddle 3", "what": "Between the two ends of its descents, Si6–O16 forms.", "unstable_mode_per_cm": "74i", "that_mode_mostly_changes": ["Si6–O16"], "free_energy_at_25_C_kJ_per_mol": {"ωB97M-V": -2.5, "PBE0-D3(BJ)": 3.8, "r²SCAN-D4": -2.6, "LC-ωPBE-D3(BJ)": -3.7, "ωB97M-V in C-PCM": 3.5}, "energy_without_thermal_terms_by_ωB97M-V_kJ_per_mol": -75.3, "centre": "Si6", "centre's_charge": 2.0, "centre's_neighbours": [{"atoms": "Si6–N5", "group": "NH₂(Si), which leaves", "length_ang": 1.89, "bond_order": 0.5, "charge": -0.93, "hydrogen_bonds_accepted": 0}, {"atoms": "Si6–F7", "group": "F", "length_ang": 1.665, "bond_order": 0.57, "charge": -0.61, "hydrogen_bonds_accepted": 0, "angle_from_the_leaving_atom": 170}, {"atoms": "Si6–F8", "group": "F", "length_ang": 1.643, "bond_order": 0.59, "charge": -0.6, "hydrogen_bonds_accepted": 0, "angle_from_the_leaving_atom": 87}, {"atoms": "Si6–F9", "group": "F", "length_ang": 1.631, "bond_order": 0.58, "charge": -0.58, "hydrogen_bonds_accepted": 1, "angle_from_the_leaving_atom": 94}, {"atoms": "Si6–O11", "group": "O(P)", "length_ang": 1.687, "bond_order": 0.61, "charge": -0.97, "hydrogen_bonds_accepted": 0, "angle_from_the_leaving_atom": 87}, {"atoms": "Si6–O16", "group": "OH₂", "length_ang": 2.999, "bond_order": 0.05, "charge": -0.8, "hydrogen_bonds_accepted": 1, "angle_from_the_leaving_atom": 68}]}, {"point": "intermediate 3", "what": "an adduct", "molecules": "Si₂C₃H₁₅PNO₅F₃ + 3 H₂O", "free_energy_at_25_C_kJ_per_mol": {"ωB97M-V": -42.0, "PBE0-D3(BJ)": -34.6, "r²SCAN-D4": -42.1, "LC-ωPBE-D3(BJ)": -48.6, "ωB97M-V in C-PCM": -34.0}, "energy_without_thermal_terms_by_ωB97M-V_kJ_per_mol": -120.3, "centre": "Si6", "centre's_charge": 1.93, "centre's_neighbours": [{"atoms": "Si6–N5", "group": "NH₂(Si), which leaves", "length_ang": 1.916, "bond_order": 0.48, "charge": -0.92, "hydrogen_bonds_accepted": 0}, {"atoms": "Si6–F7", "group": "F", "length_ang": 1.709, "bond_order": 0.5, "charge": -0.6, "hydrogen_bonds_accepted": 1, "angle_from_the_leaving_atom": 178}, {"atoms": "Si6–F8", "group": "F", "length_ang": 1.679, "bond_order": 0.53, "charge": -0.64, "hydrogen_bonds_accepted": 0, "angle_from_the_leaving_atom": 88}, {"atoms": "Si6–F9", "group": "F", "length_ang": 1.697, "bond_order": 0.51, "charge": -0.6, "hydrogen_bonds_accepted": 1, "angle_from_the_leaving_atom": 89}, {"atoms": "Si6–O11", "group": "O(P)", "length_ang": 1.753, "bond_order": 0.52, "charge": -0.98, "hydrogen_bonds_accepted": 0, "angle_from_the_leaving_atom": 90}, {"atoms": "Si6–O16", "group": "OH₂", "length_ang": 1.831, "bond_order": 0.45, "charge": -0.72, "hydrogen_bonds_accepted": 0, "angle_from_the_leaving_atom": 89}], "imaginary_modes_counted_as_real_per_cm": ["42i"]}, {"point": "saddle 4", "what": "Between the two ends of its descents, Si6–O11 breaks, H32 moves from O16 to O13 and H35 moves from O18 to O11.", "unstable_mode_per_cm": "555i", "that_mode_mostly_changes": ["O18–H35", "O11–H35"], "free_energy_at_25_C_kJ_per_mol": {"ωB97M-V": 18.3, "PBE0-D3(BJ)": 22.1, "r²SCAN-D4": 11.4, "LC-ωPBE-D3(BJ)": 12.6, "ωB97M-V in C-PCM": 33.1}, "energy_without_thermal_terms_by_ωB97M-V_kJ_per_mol": -41.2, "centre": "Si6", "centre's_charge": 1.95, "centre's_neighbours": [{"atoms": "Si6–N5", "group": "NH₂(Si), which leaves", "length_ang": 1.911, "bond_order": 0.49, "charge": -0.92, "hydrogen_bonds_accepted": 0}, {"atoms": "Si6–F7", "group": "F", "length_ang": 1.69, "bond_order": 0.53, "charge": -0.59, "hydrogen_bonds_accepted": 1, "angle_from_the_leaving_atom": 169}, {"atoms": "Si6–F8", "group": "F", "length_ang": 1.646, "bond_order": 0.57, "charge": -0.61, "hydrogen_bonds_accepted": 0, "angle_from_the_leaving_atom": 95}, {"atoms": "Si6–F9", "group": "F", "length_ang": 1.668, "bond_order": 0.55, "charge": -0.62, "hydrogen_bonds_accepted": 0, "angle_from_the_leaving_atom": 86}, {"atoms": "Si6–O11", "group": "OH(P)", "length_ang": 2.293, "bond_order": 0.21, "charge": -0.9, "hydrogen_bonds_accepted": 0, "angle_from_the_leaving_atom": 84}, {"atoms": "Si6–O16", "group": "OH", "length_ang": 1.696, "bond_order": 0.63, "charge": -0.87, "hydrogen_bonds_accepted": 1, "angle_from_the_leaving_atom": 89}], "other_changing_bonds": [{"atoms": "O11–H35", "length_ang": 1.189, "bond_order": 0.43}, {"atoms": "O13–H32", "length_ang": 1.033, "bond_order": 0.64}, {"atoms": "O16–H32", "length_ang": 1.498, "bond_order": 0.19}, {"atoms": "O18–H35", "length_ang": 1.227, "bond_order": 0.4}], "other_imaginary_modes_counted_as_real_per_cm": ["24i", "13i"]}, {"point": "intermediate 4", "what": "an adduct", "molecules": "Si₂C₃H₁₂NOF₃ + H₃PO₄ + 3 H₂O", "free_energy_at_25_C_kJ_per_mol": {"ωB97M-V": -6.4, "PBE0-D3(BJ)": -5.5, "r²SCAN-D4": -9.2, "LC-ωPBE-D3(BJ)": -10.2, "ωB97M-V in C-PCM": 1.5}, "energy_without_thermal_terms_by_ωB97M-V_kJ_per_mol": -82.7, "centre": "Si6", "centre's_charge": 1.98, "centre's_neighbours": [{"atoms": "Si6–N5", "group": "NH₂(Si), which leaves", "length_ang": 1.831, "bond_order": 0.56, "charge": -0.94, "hydrogen_bonds_accepted": 0}, {"atoms": "Si6–F7", "group": "F", "length_ang": 1.628, "bond_order": 0.62, "charge": -0.58, "hydrogen_bonds_accepted": 0, "angle_from_the_leaving_atom": 118}, {"atoms": "Si6–F8", "group": "F", "length_ang": 1.682, "bond_order": 0.53, "charge": -0.64, "hydrogen_bonds_accepted": 0, "angle_from_the_leaving_atom": 89}, {"atoms": "Si6–F9", "group": "F", "length_ang": 1.716, "bond_order": 0.48, "charge": -0.61, "hydrogen_bonds_accepted": 1, "angle_from_the_leaving_atom": 88}, {"atoms": "Si6–O16", "group": "OH", "length_ang": 1.653, "bond_order": 0.74, "charge": -0.87, "hydrogen_bonds_accepted": 1, "angle_from_the_leaving_atom": 119}]}, {"point": "saddle 5", "what": "Between the two ends of its descents, Si6–N5 breaks.", "unstable_mode_per_cm": "86i", "that_mode_mostly_changes": ["N5–Si6"], "free_energy_at_25_C_kJ_per_mol": {"ωB97M-V": 13.1, "PBE0-D3(BJ)": 13.9, "r²SCAN-D4": 6.2, "LC-ωPBE-D3(BJ)": 16.8, "ωB97M-V in C-PCM": 17.1}, "energy_without_thermal_terms_by_ωB97M-V_kJ_per_mol": -48.4, "centre": "Si6", "centre's_charge": 2.1, "centre's_neighbours": [{"atoms": "Si6–N5", "group": "NH₂(Si), which leaves", "length_ang": 2.988, "bond_order": 0.07, "charge": -1.0, "hydrogen_bonds_accepted": 0}, {"atoms": "Si6–F7", "group": "F", "length_ang": 1.587, "bond_order": 0.65, "charge": -0.56, "hydrogen_bonds_accepted": 0, "angle_from_the_leaving_atom": 76}, {"atoms": "Si6–F8", "group": "F", "length_ang": 1.59, "bond_order": 0.65, "charge": -0.57, "hydrogen_bonds_accepted": 0, "angle_from_the_leaving_atom": 73}, {"atoms": "Si6–F9", "group": "F", "length_ang": 1.603, "bond_order": 0.64, "charge": -0.58, "hydrogen_bonds_accepted": 0, "angle_from_the_leaving_atom": 175}, {"atoms": "Si6–O18", "group": "OH", "length_ang": 1.589, "bond_order": 0.83, "charge": -0.92, "hydrogen_bonds_accepted": 1, "angle_from_the_leaving_atom": 78}]}, {"point": "the products' complex", "molecules": "SiH₂O₂F₃⁻ + SiC₃H₁₂N⁺ + H₃PO₄ + 2 H₂O", "free_energy_at_25_C_kJ_per_mol": {"ωB97M-V": -52.7, "PBE0-D3(BJ)": -54.5, "r²SCAN-D4": -60.7, "LC-ωPBE-D3(BJ)": -55.9, "ωB97M-V in C-PCM": -51.6}, "energy_without_thermal_terms_by_ωB97M-V_kJ_per_mol": -128.9, "centre": "Si6", "centre's_charge": 2.0, "centre's_neighbours": [{"atoms": "Si6–N5", "group": "NH₃(Si), which leaves", "length_ang": 3.894, "bond_order": 0, "charge": -0.77, "hydrogen_bonds_accepted": 0}, {"atoms": "Si6–F7", "group": "F", "length_ang": 1.717, "bond_order": 0.48, "charge": -0.62, "hydrogen_bonds_accepted": 1}, {"atoms": "Si6–F8", "group": "F", "length_ang": 1.698, "bond_order": 0.51, "charge": -0.65, "hydrogen_bonds_accepted": 0}, {"atoms": "Si6–F9", "group": "F", "length_ang": 1.641, "bond_order": 0.59, "charge": -0.6, "hydrogen_bonds_accepted": 0}, {"atoms": "Si6–O16", "group": "OH", "length_ang": 1.687, "bond_order": 0.65, "charge": -0.86, "hydrogen_bonds_accepted": 1}, {"atoms": "Si6–O18", "group": "OH", "length_ang": 1.658, "bond_order": 0.72, "charge": -0.91, "hydrogen_bonds_accepted": 1}], "imaginary_modes_counted_as_real_per_cm": ["24i"]}], "barrier": {"at_25_C_kJ_per_mol": {"ωB97M-V": 60.3, "PBE0-D3(BJ)": 56.6, "r²SCAN-D4": 53.5, "LC-ωPBE-D3(BJ)": 65.4, "ωB97M-V in C-PCM": 67.1}, "range_over_the_methods_kJ_per_mol": 13.6, "that_range_as_percent_of_ωB97M-V's_barrier": 23, "by_ωB97M-V_it_runs": "from intermediate 3 to saddle 4", "its_parts_by_ωB97M-V_kJ_per_mol": {"energy_in_a_vacuum": 122.2, "the_continuum": -43.2, "zero_point_energy": -14.6, "thermal_enthalpy": 1.2, "minus_T_times_entropy": -5.3}, "the_same_rise_by_the_structures'_B3LYP-D4_kJ_per_mol": 56.0}, "rates": [{"celsius": 25, "barrier_by_ωB97M-V_kJ_per_mol": 60.3, "log10_of_the_rate_per_second_with_1_mol_per_L_of_etchant": {"ωB97M-V": 2.2, "PBE0-D3(BJ)": 2.9, "r²SCAN-D4": 3.4, "LC-ωPBE-D3(BJ)": 1.3, "ωB97M-V in C-PCM": 1.0}}, {"celsius": 80, "barrier_by_ωB97M-V_kJ_per_mol": 59.7, "log10_of_the_rate_per_second_with_1_mol_per_L_of_etchant": {"ωB97M-V": 4.0, "PBE0-D3(BJ)": 4.6, "r²SCAN-D4": 5.0, "LC-ωPBE-D3(BJ)": 3.3, "ωB97M-V in C-PCM": 3.0}}, {"celsius": 160, "barrier_by_ωB97M-V_kJ_per_mol": 61.0, "log10_of_the_rate_per_second_with_1_mol_per_L_of_etchant": {"ωB97M-V": 5.6, "PBE0-D3(BJ)": 5.4, "r²SCAN-D4": 5.8, "LC-ωPBE-D3(BJ)": 5.3, "ωB97M-V in C-PCM": 4.5}}], "another_path": {"mechanism": "associative: the centre takes a new group, and the bond breaks afterwards", "points": ["the reactants' complex", {"point": "saddle 6", "what": "Between the two ends of its descents, Si6–O11 forms and H37 moves from O13 to N5.", "unstable_mode_per_cm": "827i", "that_mode_mostly_changes": ["O13–H37", "N5–H37"], "free_energy_at_25_C_kJ_per_mol": {"ωB97M-V": 52.3, "PBE0-D3(BJ)": 46.2, "r²SCAN-D4": 42.1, "LC-ωPBE-D3(BJ)": 47.6, "ωB97M-V in C-PCM": 67.7}, "energy_without_thermal_terms_by_ωB97M-V_kJ_per_mol": 2.0, "centre": "Si6", "centre's_charge": 2.08, "centre's_neighbours": [{"atoms": "Si6–N5", "group": "NH₂(Si), which leaves", "length_ang": 1.714, "bond_order": 0.74, "charge": -1.08, "hydrogen_bonds_accepted": 0}, {"atoms": "Si6–F7", "group": "F", "length_ang": 1.58, "bond_order": 0.67, "charge": -0.55, "hydrogen_bonds_accepted": 0, "angle_from_the_leaving_atom": 114}, {"atoms": "Si6–F8", "group": "F", "length_ang": 1.583, "bond_order": 0.67, "charge": -0.55, "hydrogen_bonds_accepted": 0, "angle_from_the_leaving_atom": 113}, {"atoms": "Si6–F9", "group": "F", "length_ang": 1.593, "bond_order": 0.66, "charge": -0.57, "hydrogen_bonds_accepted": 0, "angle_from_the_leaving_atom": 109}, {"atoms": "Si6–O11", "group": "OH(P)", "length_ang": 2.896, "bond_order": 0.06, "charge": -0.88, "hydrogen_bonds_accepted": 0, "angle_from_the_leaving_atom": 78}], "other_changing_bonds": [{"atoms": "N5–H37", "length_ang": 1.252, "bond_order": 0.45}, {"atoms": "O13–H37", "length_ang": 1.252, "bond_order": 0.38}]}, {"point": "intermediate 5", "what": "an adduct", "molecules": "Si₂C₃H₁₃PNO₄F₃ + 4 H₂O", "free_energy_at_25_C_kJ_per_mol": {"ωB97M-V": 46.6, "PBE0-D3(BJ)": 45.0, "r²SCAN-D4": 40.0, "LC-ωPBE-D3(BJ)": 39.7, "ωB97M-V in C-PCM": 64.4}, "energy_without_thermal_terms_by_ωB97M-V_kJ_per_mol": -21.8, "centre": "Si6", "centre's_charge": 2.02, "centre's_neighbours": [{"atoms": "Si6–N5", "group": "NH₂(Si), which leaves", "length_ang": 1.794, "bond_order": 0.61, "charge": -0.96, "hydrogen_bonds_accepted": 0}, {"atoms": "Si6–F7", "group": "F", "length_ang": 1.613, "bond_order": 0.63, "charge": -0.57, "hydrogen_bonds_accepted": 0, "angle_from_the_leaving_atom": 120}, {"atoms": "Si6–F8", "group": "F", "length_ang": 1.609, "bond_order": 0.64, "charge": -0.57, "hydrogen_bonds_accepted": 0, "angle_from_the_leaving_atom": 118}, {"atoms": "Si6–F9", "group": "F", "length_ang": 1.655, "bond_order": 0.57, "charge": -0.62, "hydrogen_bonds_accepted": 0, "angle_from_the_leaving_atom": 92}, {"atoms": "Si6–O11", "group": "OH(P)", "length_ang": 1.874, "bond_order": 0.42, "charge": -0.83, "hydrogen_bonds_accepted": 0, "angle_from_the_leaving_atom": 89}], "imaginary_modes_counted_as_real_per_cm": ["63i"]}, {"point": "saddle 7", "what": "Between the two ends of its descents, H35 moves from O11 to O17 and H36 moves from O17 to O15.", "unstable_mode_per_cm": "484i", "that_mode_mostly_changes": ["O17–H35", "O11–H35"], "free_energy_at_25_C_kJ_per_mol": {"ωB97M-V": 47.2, "PBE0-D3(BJ)": 44.5, "r²SCAN-D4": 38.3, "LC-ωPBE-D3(BJ)": 38.9, "ωB97M-V in C-PCM": 69.8}, "energy_without_thermal_terms_by_ωB97M-V_kJ_per_mol": -18.5, "centre": "Si6", "centre's_charge": 2.01, "centre's_neighbours": [{"atoms": "Si6–N5", "group": "NH₂(Si), which leaves", "length_ang": 1.803, "bond_order": 0.6, "charge": -0.96, "hydrogen_bonds_accepted": 0}, {"atoms": "Si6–F7", "group": "F", "length_ang": 1.62, "bond_order": 0.62, "charge": -0.58, "hydrogen_bonds_accepted": 0, "angle_from_the_leaving_atom": 120}, {"atoms": "Si6–F8", "group": "F", "length_ang": 1.616, "bond_order": 0.63, "charge": -0.57, "hydrogen_bonds_accepted": 0, "angle_from_the_leaving_atom": 118}, {"atoms": "Si6–F9", "group": "F", "length_ang": 1.665, "bond_order": 0.56, "charge": -0.62, "hydrogen_bonds_accepted": 0, "angle_from_the_leaving_atom": 91}, {"atoms": "Si6–O11", "group": "OH(P)", "length_ang": 1.822, "bond_order": 0.47, "charge": -0.89, "hydrogen_bonds_accepted": 0, "angle_from_the_leaving_atom": 90}], "other_changing_bonds": [{"atoms": "O11–H35", "length_ang": 1.205, "bond_order": 0.41}, {"atoms": "O17–H35", "length_ang": 1.212, "bond_order": 0.41}]}, "intermediate 2", "saddle 3", "intermediate 3", "saddle 4", "intermediate 4", "saddle 5", "the products' complex"], "barrier_at_25_C_kJ_per_mol": {"ωB97M-V": 60.3, "PBE0-D3(BJ)": 56.6, "r²SCAN-D4": 53.5, "LC-ωPBE-D3(BJ)": 65.4, "ωB97M-V in C-PCM": 69.8}}, "other_minima": [{"point": "intermediate 6", "what": "an adduct", "molecules": "Si₂C₃H₁₄NO₂F₃ + H₃PO₄ + 2 H₂O", "free_energy_at_25_C_kJ_per_mol": {"ωB97M-V": -22.2, "PBE0-D3(BJ)": -17.0, "r²SCAN-D4": -27.9, "LC-ωPBE-D3(BJ)": -28.1, "ωB97M-V in C-PCM": -18.8}, "energy_without_thermal_terms_by_ωB97M-V_kJ_per_mol": -93.6, "centre": "Si6", "centre's_charge": 1.93, "centre's_neighbours": [{"atoms": "Si6–N5", "group": "NH₂(Si), which leaves", "length_ang": 1.939, "bond_order": 0.47, "charge": -0.91, "hydrogen_bonds_accepted": 0}, {"atoms": "Si6–F7", "group": "F", "length_ang": 1.712, "bond_order": 0.48, "charge": -0.61, "hydrogen_bonds_accepted": 1, "angle_from_the_leaving_atom": 86}, {"atoms": "Si6–F8", "group": "F", "length_ang": 1.685, "bond_order": 0.51, "charge": -0.64, "hydrogen_bonds_accepted": 0, "angle_from_the_leaving_atom": 88}, {"atoms": "Si6–F9", "group": "F", "length_ang": 1.686, "bond_order": 0.53, "charge": -0.64, "hydrogen_bonds_accepted": 0, "angle_from_the_leaving_atom": 88}, {"atoms": "Si6–O16", "group": "OH", "length_ang": 1.757, "bond_order": 0.57, "charge": -0.83, "hydrogen_bonds_accepted": 1, "angle_from_the_leaving_atom": 179}, {"atoms": "Si6–O18", "group": "OH₂", "length_ang": 1.825, "bond_order": 0.44, "charge": -0.71, "hydrogen_bonds_accepted": 0, "angle_from_the_leaving_atom": 91}]}], "ways_into_side_wells": [{"from": "intermediate 4", "to": "intermediate 6", "point": "saddle 8", "what": "Between the two ends of its descents, Si6–O18 forms.", "unstable_mode_per_cm": "90i", "that_mode_mostly_changes": ["Si6–O18"], "free_energy_at_25_C_kJ_per_mol": {"ωB97M-V": 15.9, "PBE0-D3(BJ)": 15.5, "r²SCAN-D4": 8.1, "LC-ωPBE-D3(BJ)": 10.0, "ωB97M-V in C-PCM": 29.5}, "energy_without_thermal_terms_by_ωB97M-V_kJ_per_mol": -60.0, "centre": "Si6", "centre's_charge": 1.98, "centre's_neighbours": [{"atoms": "Si6–N5", "group": "NH₂(Si), which leaves", "length_ang": 1.914, "bond_order": 0.49, "charge": -0.93, "hydrogen_bonds_accepted": 0}, {"atoms": "Si6–F7", "group": "F", "length_ang": 1.65, "bond_order": 0.58, "charge": -0.6, "hydrogen_bonds_accepted": 0, "angle_from_the_leaving_atom": 87}, {"atoms": "Si6–F8", "group": "F", "length_ang": 1.676, "bond_order": 0.56, "charge": -0.62, "hydrogen_bonds_accepted": 0, "angle_from_the_leaving_atom": 170}, {"atoms": "Si6–F9", "group": "F", "length_ang": 1.63, "bond_order": 0.58, "charge": -0.6, "hydrogen_bonds_accepted": 0, "angle_from_the_leaving_atom": 94}, {"atoms": "Si6–O16", "group": "OH", "length_ang": 1.685, "bond_order": 0.67, "charge": -0.87, "hydrogen_bonds_accepted": 1, "angle_from_the_leaving_atom": 87}, {"atoms": "Si6–O18", "group": "OH₂", "length_ang": 2.903, "bond_order": 0.07, "charge": -0.81, "hydrogen_bonds_accepted": 0, "angle_from_the_leaving_atom": 84}]}], "net_reaction": {"about": "That bond's reaction with the neutral reagent, between separate molecules in the continuum with no explicit water, each at 1 mol/L but for water, which is pure. Against eight measured equilibria, ωB97M-V's net reactions are 28 kJ/mol (109%) too favourable for the four in which HF replaces a borate's OH, and 6 (47%) off on average for the rest.", "smiles": "C[Si](C)(C)N[Si](F)(F)F + O >> C[Si](C)(C)N + O[Si](F)(F)F", "free_energy_at_25_C_kJ_per_mol": {"ωB97M-V": -18.8, "PBE0-D3(BJ)": -16.1, "r²SCAN-D4": -22.2, "LC-ωPBE-D3(BJ)": -13.1, "CCSD(T)": -21.3, "ωB97M-V in C-PCM": -26.0}, "energy_without_thermal_terms_by_ωB97M-V_kJ_per_mol": -0.5}, "other_saddles_or_held_points": {"about": "These are the structures' own B3LYP-D4 energies, with no thermal terms, above the reactants' complex. None is on the paths above.", "list": [{"between": ["intermediate 4", "an adduct"], "is_a_saddle": true, "energy_kJ_per_mol": -4.5, "changing_bonds_ang": ["N–H 1.35", "O–H 1.36", "O–H 1.18", "O–H 1.09"]}, {"between": ["the reactants' complex", "an adduct"], "is_a_saddle": true, "energy_kJ_per_mol": 2.7, "changing_bonds_ang": ["Si–O 2.24"]}, {"between": ["the products' complex", "intermediate 6"], "is_a_saddle": true, "energy_kJ_per_mol": 19.9, "changing_bonds_ang": ["N–Si 3.21", "O–H 1.39", "O–H 1.08"]}]}, "starts_in_the_search": 8588, "series": ["SiF₃ bound to N, in which what changes is the group that leaves", "SiF₃–NHSi(CH₃)₃ with each etchant"], "structures_ang": {"the separate cluster": ["C 0.979 1.943 -0.224", "Si 0.353 0.273 0.319", "C -1.317 0.399 1.140", "C 1.602 -0.570 1.416", "N 0.121 -0.733 -1.123", "Si -1.263 -1.390 -1.757", "F -0.970 -2.171 -3.116", "F -2.409 -0.329 -2.095", "F -2.012 -2.435 -0.807", "H 1.165 2.593 0.647", "H 1.925 1.844 -0.781", "H 0.248 2.445 -0.879", "H -1.234 1.020 2.047", "H -1.697 -0.590 1.446", "H -2.065 0.871 0.482", "H 2.554 -0.720 0.881", "H 1.809 0.040 2.311", "H 1.237 -1.556 1.747", "H 0.974 -0.933 -1.653"], "the reactants' complex": ["C -2.433 -0.093 -1.199", "Si -0.708 -0.159 -1.907", "C -0.680 -1.080 -3.530", "C -0.030 1.567 -2.111", "N 0.329 -1.027 -0.768", "Si 1.141 -2.465 -0.849", "F 1.228 -3.204 0.564", "F 2.659 -2.394 -1.350", "F 0.468 -3.509 -1.850", "O -3.004 0.762 2.431", "O 1.428 2.444 1.281", "P 0.385 1.618 2.086", "O 0.461 2.134 3.589", "O -1.007 2.128 1.619", "O 0.583 0.139 1.983", "O 3.120 -0.844 1.584", "O 3.031 1.169 -0.217", "O -1.609 -1.543 2.116", "H -2.441 0.456 -0.245", "H -2.822 -1.108 -1.014", "H -3.120 0.419 -1.892", "H 0.349 -1.219 -3.901", "H -1.232 -0.497 -4.286", "H -1.157 -2.068 -3.450", "H 0.977 1.548 -2.559", "H 0.037 2.080 -1.139", "H -0.686 2.164 -2.766", "H 0.438 -0.553 0.140", "H -2.637 -0.155 2.316", "H -3.744 0.826 1.807", "H 2.054 1.925 0.634", "H 1.250 1.844 4.080", "H -1.833 1.599 1.948", "H 3.714 -0.666 2.329", "H 2.230 -0.548 1.884", "H 3.194 0.375 0.358", "H 2.577 0.824 -1.002", "H -1.730 -1.877 1.214", "H -0.780 -1.012 2.072"], "saddle 1": ["C -1.749 3.066 2.132", "Si -2.002 1.416 1.294", "C -3.139 1.586 -0.176", "C -2.657 0.153 2.501", "N -0.471 0.827 0.611", "Si 1.027 0.595 1.349", "F 2.155 1.738 1.355", "F 1.713 -0.855 1.426", "F 0.605 0.700 2.925", "O 3.206 -3.444 0.217", "O 1.759 0.454 -0.814", "P 1.900 -0.574 -1.889", "O 1.157 -0.174 -3.213", "O 1.375 -1.992 -1.438", "O 3.354 -0.796 -2.387", "O -1.081 -1.808 -0.679", "O 4.992 -1.573 -0.603", "O -1.465 -0.163 -2.931", "H -1.352 3.809 1.421", "H -1.041 2.983 2.971", "H -2.704 3.450 2.529", "H -4.114 1.997 0.133", "H -3.317 0.609 -0.653", "H -2.709 2.264 -0.933", "H -1.966 0.010 3.346", "H -3.630 0.478 2.906", "H -2.802 -0.822 2.007", "H -0.401 0.976 -0.395", "H 2.934 -3.379 1.145", "H 2.478 -3.024 -0.287", "H -1.859 0.676 -2.640", "H 0.154 -0.116 -3.136", "H 0.404 -1.991 -1.099", "H -1.409 -1.347 -1.482", "H -1.004 -1.080 -0.027", "H 4.434 -2.274 -0.174", "H 5.138 -0.900 0.080", "H -1.956 -0.414 -3.730", "H 4.044 -1.063 -1.663"], "intermediate 1": ["C -1.742 3.065 2.064", "Si -1.976 1.392 1.264", "C -3.230 1.520 -0.120", "C -2.539 0.130 2.521", "N -0.501 0.839 0.468", "Si 1.092 0.680 1.074", "F 2.131 1.933 1.198", "F 1.776 -0.764 1.426", "F 0.622 0.861 2.679", "O 3.189 -3.588 0.111", "O 1.741 0.474 -0.656", "P 1.905 -0.532 -1.776", "O 1.185 -0.038 -3.067", "O 1.360 -1.941 -1.372", "O 3.371 -0.700 -2.211", "O -1.087 -1.811 -0.695", "O 4.943 -1.633 -0.504", "O -1.419 -0.104 -2.927", "H -1.399 3.807 1.324", "H -0.997 3.021 2.874", "H -2.692 3.426 2.493", "H -4.194 1.900 0.255", "H -3.410 0.536 -0.584", "H -2.880 2.208 -0.909", "H -1.804 0.016 3.332", "H -3.500 0.436 2.969", "H -2.685 -0.855 2.048", "H -0.536 0.982 -0.541", "H 2.922 -3.671 1.039", "H 2.448 -3.123 -0.326", "H -1.839 0.707 -2.594", "H 0.170 -0.017 -3.030", "H 0.361 -1.971 -1.078", "H -1.426 -1.385 -1.512", "H -1.016 -1.051 -0.074", "H 4.392 -2.383 -0.149", "H 5.070 -1.024 0.241", "H -1.857 -0.293 -3.773", "H 4.054 -1.050 -1.484"], "saddle 2": ["C -3.243 0.470 1.942", "Si -1.428 0.052 2.046", "C -1.177 -1.793 2.079", "C -0.637 0.897 3.507", "N -0.740 0.708 0.510", "Si 0.966 1.075 0.243", "F 0.556 2.450 -0.689", "F 1.447 -0.242 1.211", "F 1.872 2.049 1.189", "O -0.392 2.638 -3.242", "O 1.700 0.405 -1.118", "P 1.987 -0.999 -1.753", "O 1.897 -0.770 -3.302", "O 1.055 -2.048 -1.245", "O 3.501 -1.318 -1.547", "O -1.341 -0.993 -1.290", "O 3.985 -1.389 1.000", "O -0.604 0.014 -3.664", "H -3.706 0.010 1.054", "H -3.399 1.560 1.886", "H -3.774 0.097 2.834", "H -1.651 -2.214 2.981", "H -0.109 -2.055 2.096", "H -1.638 -2.272 1.201", "H -0.733 1.992 3.426", "H -1.137 0.580 4.438", "H 0.432 0.648 3.593", "H -1.306 1.508 0.210", "H 0.283 3.060 -3.795", "H -0.011 2.624 -2.339", "H -1.098 -0.192 -4.473", "H 0.963 -0.502 -3.580", "H -0.531 -1.591 -1.252", "H -1.250 -0.561 -2.190", "H -1.100 -0.206 -0.487", "H 4.022 -2.284 1.374", "H 3.135 -1.016 1.310", "H -0.562 1.010 -3.599", "H 3.765 -1.403 -0.564"], "intermediate 2": ["C -2.421 0.524 -0.009", "Si -1.629 -1.136 0.253", "C -0.671 -1.721 -1.228", "C -2.875 -2.398 0.817", "N -0.411 -1.039 1.637", "Si 0.412 0.602 2.151", "F -1.023 1.102 2.734", "F 1.368 -0.244 3.163", "F 1.133 2.034 2.615", "O -1.273 3.650 -1.729", "O 1.617 1.158 -1.772", "P 1.617 1.828 -0.357", "O 3.105 1.817 0.108", "O 1.028 3.191 -0.322", "O 0.845 0.792 0.551", "O 4.052 -0.449 0.806", "O 2.084 -2.360 0.762", "O -0.586 1.406 -3.092", "H -1.687 1.302 -0.259", "H -2.989 0.844 0.877", "H -3.126 0.440 -0.854", "H -1.340 -1.774 -2.102", "H -0.258 -2.728 -1.053", "H 0.155 -1.038 -1.468", "H -3.384 -2.068 1.738", "H -3.643 -2.546 0.039", "H -2.396 -3.370 1.014", "H -0.832 -1.455 2.476", "H -0.947 2.237 -2.685", "H -2.027 3.491 -1.142", "H 2.360 -3.166 1.228", "H 3.498 0.899 0.361", "H -0.476 3.543 -1.154", "H 0.749 1.234 -2.313", "H 4.759 -0.751 0.214", "H 1.906 -2.649 -0.147", "H 3.357 -1.154 0.770", "H 0.376 -1.669 1.396", "H -0.430 1.619 -4.024"], "saddle 3": ["C -1.126 -3.681 -0.886", "Si -0.394 -2.098 -0.234", "C 1.430 -2.272 0.055", "C -1.331 -1.456 1.234", "N -0.709 -0.885 -1.590", "Si 0.382 0.603 -1.997", "F 1.099 2.072 -2.313", "F -0.600 0.843 -3.292", "F 1.634 -0.307 -2.514", "O -2.074 2.878 1.322", "O 0.545 0.840 -0.335", "P 1.206 1.866 0.657", "O 2.718 1.999 0.293", "O 0.530 3.190 0.668", "O 1.181 1.135 2.043", "O -2.338 1.423 -1.037", "O 3.964 0.017 -0.806", "O -1.009 1.439 3.396", "H -0.614 -4.005 -1.808", "H -1.020 -4.484 -0.138", "H -2.199 -3.562 -1.110", "H 1.959 -2.547 -0.871", "H 1.589 -3.081 0.787", "H 1.874 -1.352 0.456", "H -2.402 -1.350 0.995", "H -0.948 -0.481 1.559", "H -1.239 -2.162 2.075", "H -0.858 -1.400 -2.466", "H -1.535 1.984 2.760", "H -2.582 3.693 1.450", "H 3.357 -0.305 -1.497", "H 3.208 1.199 -0.105", "H -1.154 3.157 1.079", "H -2.775 1.977 -1.699", "H -2.339 1.956 -0.211", "H 4.740 0.348 -1.286", "H -1.622 -0.441 -1.396", "H -0.873 2.008 4.170", "H 0.327 1.241 2.593"], "intermediate 3": ["C 2.202 -1.868 -0.008", "Si 0.379 -2.156 0.182", "C -0.309 -1.787 1.867", "C -0.072 -3.890 -0.337", "N -0.499 -1.112 -1.052", "Si -0.410 0.795 -1.220", "F -0.374 2.493 -1.411", "F -1.345 0.660 -2.609", "F 1.033 0.629 -2.098", "O 3.529 1.279 -1.152", "O 0.459 0.899 0.298", "P 1.143 1.879 1.272", "O 2.678 1.553 1.296", "O 1.007 3.330 0.634", "O 0.599 1.835 2.655", "O -1.973 0.910 -0.274", "O -3.980 2.260 -1.267", "O -2.064 1.292 2.292", "H 2.505 -0.876 0.349", "H 2.748 -2.629 0.574", "H 2.505 -1.970 -1.063", "H 0.067 -0.840 2.275", "H -0.027 -2.601 2.554", "H -1.410 -1.741 1.835", "H 0.264 -4.101 -1.366", "H -1.161 -4.051 -0.290", "H 0.409 -4.622 0.333", "H -0.236 -1.471 -1.978", "H 2.678 1.052 -1.584", "H 3.801 2.120 -1.551", "H -3.681 3.098 -1.658", "H 3.085 1.471 0.368", "H 0.504 3.307 -0.215", "H -2.735 1.424 -0.687", "H -1.979 1.060 0.733", "H -4.421 1.792 -1.995", "H -1.497 -1.343 -0.982", "H -2.295 0.451 2.716", "H -1.128 1.470 2.561"], "saddle 4": ["C -0.121 3.928 0.918", "Si -0.933 2.262 0.719", "C -1.194 1.460 2.372", "C -2.477 2.389 -0.302", "N 0.333 1.296 -0.213", "Si -0.017 -0.289 -1.223", "F -0.059 -1.809 -1.960", "F -0.982 0.464 -2.323", "F 1.422 0.019 -2.009", "O -3.081 -2.542 -0.792", "O 1.495 -1.251 0.207", "P 1.376 -1.818 1.661", "O -0.157 -1.783 1.978", "O 2.071 -0.762 2.641", "O 2.027 -3.126 1.887", "O -1.179 -0.745 -0.075", "O 2.194 -2.934 -3.064", "O 3.467 -1.925 -1.012", "H 0.094 4.388 -0.061", "H 0.826 3.846 1.476", "H -0.785 4.609 1.475", "H -0.236 1.287 2.887", "H -1.730 0.505 2.295", "H -1.791 2.143 3.000", "H -2.961 1.411 -0.438", "H -3.185 3.058 0.215", "H -2.267 2.819 -1.294", "H 0.772 1.941 -0.880", "H -2.717 -3.429 -0.940", "H -3.499 -2.308 -1.636", "H 1.317 -2.610 -2.770", "H -0.682 -1.345 1.205", "H 1.705 0.139 2.594", "H -1.836 -1.415 -0.390", "H 2.485 -1.544 -0.383", "H 2.128 -3.901 -3.056", "H 1.101 1.078 0.434", "H 3.089 -2.349 -1.847", "H 3.987 -1.155 -1.298"], "intermediate 4": ["C 1.990 2.061 -1.616", "Si 0.297 2.253 -0.880", "C 0.274 3.395 0.580", "C -1.012 2.619 -2.142", "N -0.100 0.554 -0.248", "Si -1.687 0.191 0.590", "F -2.817 1.363 0.629", "F -2.308 -0.372 -0.869", "F -1.014 0.852 2.023", "O 0.399 -1.279 -2.438", "O 1.559 -1.319 1.404", "P 1.257 -1.501 2.939", "O -0.142 -2.212 3.047", "O 1.096 -0.009 3.450", "O 2.288 -2.204 3.725", "O -1.877 -1.260 1.358", "O -1.993 -3.504 -0.074", "O 0.733 -3.008 -0.367", "H 2.334 3.025 -2.025", "H 1.987 1.323 -2.434", "H 2.716 1.734 -0.854", "H 0.607 4.396 0.259", "H 0.960 3.042 1.367", "H -0.733 3.490 1.010", "H -2.011 2.683 -1.683", "H -0.797 3.586 -2.626", "H -1.034 1.843 -2.923", "H -0.005 -0.083 -1.065", "H 1.157 -1.016 -2.985", "H -0.310 -1.490 -3.066", "H -1.014 -3.495 -0.179", "H -0.860 -1.841 2.435", "H 0.368 0.476 2.993", "H -2.076 -2.057 0.792", "H 1.268 -2.052 0.758", "H -2.183 -4.270 0.489", "H 0.662 0.270 0.387", "H 0.678 -2.452 -1.186", "H 1.344 -3.732 -0.574"], "saddle 5": ["C 1.454 -1.456 -1.130", "Si 1.422 -1.564 0.736", "C 2.819 -0.496 1.394", "C 1.646 -3.324 1.326", "N -0.141 -1.056 1.324", "Si -2.470 -1.933 -0.330", "F -1.386 -3.066 -0.579", "F -2.945 -1.969 1.187", "F -3.734 -2.505 -1.133", "O -2.182 3.311 -2.899", "O 0.496 2.065 -0.937", "P -0.580 2.609 0.078", "O -1.240 3.882 -0.554", "O 0.226 3.191 1.275", "O -1.564 1.550 0.466", "O 0.693 1.523 3.186", "O -0.806 0.894 -2.922", "O -2.167 -0.494 -0.933", "H 0.701 -2.112 -1.591", "H 2.448 -1.754 -1.506", "H 1.266 -0.426 -1.467", "H 2.866 -0.524 2.495", "H 3.791 -0.843 1.004", "H 2.689 0.554 1.085", "H 2.626 -3.719 1.011", "H 0.864 -3.985 0.920", "H 1.602 -3.379 2.427", "H -0.471 -1.417 2.217", "H -3.141 3.166 -2.905", "H -1.782 2.423 -3.050", "H 0.102 1.589 -1.732", "H -0.489 -0.111 1.169", "H 0.435 2.533 2.030", "H 0.551 0.632 2.816", "H 1.626 1.533 3.451", "H -1.658 3.710 -1.471", "H -0.350 0.450 -3.654", "H -1.300 0.200 -2.437", "H -1.917 0.315 -0.367"], "the products' complex": ["C -0.181 -1.068 2.510", "Si 0.742 0.538 2.493", "C 2.582 0.330 2.596", "C 0.055 1.798 3.666", "N 0.473 1.259 0.811", "Si -2.836 -0.066 -0.756", "F -2.523 -0.376 -2.416", "F -3.218 0.169 0.882", "F -4.435 -0.010 -1.119", "O -0.639 -0.298 -4.352", "O 2.706 -2.319 -1.446", "P 1.358 -1.559 -1.770", "O 1.501 -0.126 -1.392", "O 0.279 -2.346 -0.957", "O 1.117 -1.794 -3.294", "O -2.118 -1.552 -0.408", "O 0.022 1.786 -2.709", "O -1.939 1.329 -0.759", "H -1.265 -0.903 2.418", "H 0.149 -1.727 1.692", "H 0.007 -1.585 3.466", "H 3.100 1.296 2.477", "H 2.861 -0.088 3.577", "H 2.943 -0.358 1.815", "H 0.579 2.763 3.567", "H -1.019 1.963 3.483", "H 0.174 1.450 4.705", "H 0.881 2.199 0.734", "H -0.340 0.584 -4.029", "H 0.393 -1.200 -3.749", "H 2.716 -3.274 -1.637", "H -0.519 1.351 0.515", "H -0.655 -1.964 -0.829", "H 0.917 0.687 0.056", "H -2.163 -1.788 0.532", "H 0.661 1.193 -2.247", "H -1.425 -0.457 -3.787", "H -1.397 1.518 -1.556", "H 0.457 2.648 -2.784"], "saddle 6": ["C 1.980 2.876 -0.395", "Si 1.800 1.052 -0.092", "C 2.675 0.481 1.441", "C 2.193 0.033 -1.591", "N 0.020 0.748 0.294", "Si -1.251 1.371 -0.672", "F -0.935 1.379 -2.221", "F -2.650 0.686 -0.393", "F -1.484 2.900 -0.291", "O -0.759 1.577 2.922", "O -1.087 -1.362 -1.614", "P -0.701 -2.507 -0.577", "O -0.169 -1.724 0.644", "O -2.064 -3.194 -0.160", "O 0.207 -3.528 -1.160", "O -3.697 -1.712 1.265", "O -0.121 -1.469 -4.042", "O -1.638 -1.112 2.930", "H 1.615 3.457 0.466", "H 3.043 3.122 -0.550", "H 1.428 3.198 -1.293", "H 3.763 0.612 1.323", "H 2.353 1.064 2.319", "H 2.475 -0.584 1.636", "H 3.255 0.172 -1.852", "H 1.588 0.341 -2.458", "H 2.022 -1.038 -1.408", "H -0.155 1.090 1.269", "H -0.064 1.820 3.554", "H -1.395 2.310 2.950", "H 0.822 -1.237 -4.009", "H -3.050 -1.394 1.948", "H -2.711 -2.613 0.361", "H -3.926 -0.921 0.753", "H -0.705 -1.449 -2.543", "H -0.142 -2.360 -4.428", "H -0.079 -0.490 0.452", "H -1.403 -0.164 3.015", "H -1.057 -1.432 2.206"], "intermediate 5": ["C 1.926 2.838 -0.495", "Si 1.950 1.032 -0.080", "C 2.883 0.639 1.472", "C 2.398 -0.062 -1.508", "N 0.196 0.589 0.361", "Si -1.130 0.786 -0.833", "F -0.792 1.217 -2.349", "F -2.606 0.318 -0.396", "F -1.401 2.353 -0.376", "O -0.810 1.630 2.816", "O -0.813 -0.963 -1.427", "P -0.840 -2.436 -0.610", "O -0.300 -2.099 0.750", "O -2.370 -2.805 -0.553", "O -0.129 -3.390 -1.495", "O -3.818 -1.931 1.422", "O -0.332 -1.244 -3.858", "O -1.713 -1.072 2.883", "H 1.507 3.428 0.336", "H 2.957 3.184 -0.676", "H 1.336 3.040 -1.402", "H 3.954 0.864 1.335", "H 2.512 1.240 2.319", "H 2.787 -0.427 1.731", "H 3.471 0.058 -1.733", "H 1.831 0.197 -2.414", "H 2.214 -1.122 -1.271", "H -0.064 1.121 1.221", "H -0.199 1.861 3.534", "H -1.444 2.364 2.779", "H 0.507 -0.809 -4.089", "H -3.154 -1.510 2.029", "H -2.922 -2.427 0.215", "H -4.390 -1.206 1.124", "H -0.596 -1.072 -2.463", "H -0.182 -2.189 -4.028", "H 0.205 -0.414 0.661", "H -1.474 -0.122 2.896", "H -1.154 -1.461 2.172"], "saddle 7": ["C 2.040 2.773 -0.577", "Si 1.984 0.968 -0.158", "C 2.932 0.538 1.378", "C 2.363 -0.146 -1.591", "N 0.225 0.606 0.316", "Si -1.124 0.834 -0.858", "F -0.805 1.274 -2.384", "F -2.621 0.479 -0.365", "F -1.297 2.425 -0.399", "O -0.677 1.731 2.788", "O -0.921 -0.882 -1.436", "P -1.011 -2.327 -0.625", "O -0.387 -2.065 0.719", "O -2.561 -2.605 -0.492", "O -0.414 -3.333 -1.542", "O -3.869 -1.641 1.561", "O -0.457 -1.252 -3.778", "O -1.632 -0.949 2.911", "H 1.670 3.384 0.261", "H 3.083 3.068 -0.782", "H 1.440 3.002 -1.471", "H 4.007 0.718 1.219", "H 2.603 1.155 2.229", "H 2.796 -0.523 1.642", "H 3.440 -0.089 -1.818", "H 1.810 0.152 -2.493", "H 2.116 -1.193 -1.357", "H 0.007 1.158 1.173", "H -0.057 1.985 3.490", "H -1.314 2.462 2.737", "H 0.367 -0.807 -4.048", "H -3.139 -1.317 2.153", "H -3.046 -2.213 0.307", "H -4.302 -2.353 2.056", "H -0.675 -1.036 -2.606", "H -0.285 -2.209 -3.857", "H 0.200 -0.393 0.625", "H -1.356 -0.009 2.902", "H -1.133 -1.368 2.172"], "intermediate 6": ["C -2.542 0.020 0.933", "Si -2.475 -0.519 -0.844", "C -2.397 0.861 -2.087", "C -3.898 -1.661 -1.234", "N -0.994 -1.577 -1.063", "Si 0.851 -1.045 -0.791", "F 0.587 -1.383 0.867", "F 0.893 -0.605 -2.417", "F 1.301 -2.638 -1.111", "O 2.312 -1.880 2.876", "O 2.664 0.598 3.492", "P 2.398 1.549 2.273", "O 0.960 1.661 1.891", "O 2.906 2.961 2.771", "O 3.324 1.126 1.099", "O 2.521 -0.579 -0.509", "O 1.037 2.576 -2.076", "O 0.351 0.670 -0.418", "H -1.735 0.719 1.191", "H -3.507 0.517 1.123", "H -2.477 -0.853 1.603", "H -2.157 0.467 -3.088", "H -1.651 1.623 -1.824", "H -3.385 1.347 -2.147", "H -3.835 -2.037 -2.268", "H -3.913 -2.527 -0.553", "H -4.856 -1.126 -1.125", "H -1.128 -2.403 -0.467", "H 3.126 -2.283 2.535", "H 1.720 -1.792 2.096", "H 2.557 -0.399 3.283", "H -1.030 -1.955 -2.017", "H 3.816 2.988 3.115", "H 2.967 0.385 0.416", "H 3.139 -1.324 -0.537", "H 0.392 2.670 -2.795", "H 1.020 3.431 -1.617", "H 0.534 1.037 0.507", "H 0.603 1.382 -1.084"], "saddle 8": ["C 1.609 1.196 -2.162", "Si -0.195 1.072 -1.742", "C -1.304 1.301 -3.216", "C -0.647 2.228 -0.356", "N -0.581 -0.614 -1.101", "Si 0.167 -2.206 -1.857", "F -1.362 -2.828 -1.832", "F 0.754 -3.723 -2.257", "F 0.309 -1.580 -3.355", "O -2.249 0.646 2.498", "O -0.120 -0.813 1.814", "P 1.254 -0.387 2.259", "O 2.230 -0.277 1.017", "O 1.801 -1.602 3.152", "O 1.376 0.906 3.029", "O 1.563 -1.869 -0.976", "O -0.619 2.260 3.532", "O -0.348 -3.352 0.761", "H 2.239 1.034 -1.277", "H 1.804 2.215 -2.537", "H 1.903 0.481 -2.944", "H -2.362 1.161 -2.937", "H -1.059 0.592 -4.021", "H -1.191 2.324 -3.611", "H -1.711 2.135 -0.089", "H -0.464 3.270 -0.667", "H -0.044 2.029 0.543", "H -1.601 -0.711 -1.159", "H 0.277 1.689 3.346", "H -2.671 1.003 1.700", "H -0.312 -2.495 1.241", "H -0.396 -0.630 -0.080", "H 2.679 -1.453 3.543", "H 2.002 -0.897 0.259", "H 2.226 -2.575 -1.015", "H -1.386 1.668 3.135", "H -1.526 0.041 2.174", "H -1.292 -3.558 0.695", "H -0.752 2.320 4.494"]}, "run_times": ["search by a learned potential (OrbMol-v2) plus a model of solvation (39 atoms): 994 s on 32 vCPUs (AMD EPYC).", "convergence of saddles, with the descents to their ends, by B3LYP-D4 in C-PCM water, in PySCF, 11 runs (39 atoms): 852 to 2,281 s each on 16 vCPUs (AMD EPYC, Intel Xeon).", "relaxation of the lowest candidates by B3LYP-D4 in C-PCM water, in PySCF, 10 runs (39 atoms): 90 to 1,137 s each on 16 vCPUs (AMD EPYC, Intel Xeon).", "vibrations by B3LYP-D4 in C-PCM water, in PySCF, 34 runs (39 atoms): 1,009 to 2,365 s each on 32 vCPUs (AMD EPYC, Intel Xeon).", "def2-TZVPD single points in PySCF, in four functionals in SMD water, and in ωB97M-V also in C-PCM and a vacuum, 20 runs (39 atoms): 825 to 2,150 s each on 16 vCPUs (AMD EPYC, Intel Xeon).", "search by a learned potential (OrbMol-v2) plus a model of solvation, 5 runs (16 to 39 atoms): 29 to 1,848 s each on 16 vCPUs (AMD EPYC, Intel Xeon).", "relaxation of the lowest candidates by B3LYP-D4 in C-PCM water, in PySCF, 3 runs (19 to 20 atoms): 146 to 197 s each on 8 vCPUs (AMD EPYC, Intel Xeon).", "vibrations by B3LYP-D4 in C-PCM water, in PySCF, 3 runs (19 to 20 atoms): 303 to 352 s each on 16 vCPUs (AMD EPYC, Intel Xeon).", "def2-TZVPD single points in PySCF, in four functionals in SMD water, and in ωB97M-V also in C-PCM and a vacuum, 6 runs (3 to 20 atoms): 18 to 464 s each on 4 vCPUs (AMD EPYC, Intel Xeon).", "search by a learned potential (OrbMol-v2) plus a model of solvation, 2 runs (3 to 6 atoms): 10 to 93 s each on 4 vCPUs (AMD EPYC).", "relaxation of the lowest candidates by B3LYP-D4 in C-PCM water, in PySCF, 3 runs (3 to 16 atoms): 16 to 26 s each on 4 vCPUs (AMD EPYC).", "vibrations by B3LYP-D4 in C-PCM water, in PySCF, 3 runs (3 to 16 atoms): 7 to 258 s each on 4 vCPUs (AMD EPYC)."]}